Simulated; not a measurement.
{"formula": "CH4N3Rb", "space_group": "Pnma", "property": "Seebeck coefficient against doping and temperature", "of": {"carriers": "electrons"}, "method": {"name": "Boltzmann equation at a constant relaxation time, on HSE06's bands with spin–orbit coupling, as our own script fitted them to its levels and r²SCAN's", "program": "The DFT code and BoltzTraP2 26.3.1", "known_error": "In our only tests with gaps over 1 eV in r²SCAN, on three oxides and TiCoSb, whose gaps reach 2.2 eV, it fell short of all 14 measured coefficients, typically by a third."}, "notes": ["BoltzTraP2 interpolated the bands from 118 k-points that symmetry leaves distinct, and misses further points near the edges by about 1 meV.", "Each mass is that of one parabolic band with as many electrons and the same conductivity or Seebeck coefficient.", "While one sign of carrier conducts, the coefficient depends on how the relaxation time changes with energy, and not on its length. The second set of values has scattering in proportion to the density of states, which in doped crystals missed measurements by more, nearly always falling short, and sometimes had the wrong sign.", "The highest power factor is sought among the dopings of 10¹⁷ to 10²¹ per cm³ that give the coefficient the carriers' own sign, and leave the Fermi level within 0.5 eV of the gap.", "Doping only moves the Fermi level in the static crystal's bands, which is crude at 10²¹ per cm³. Phonon drag and polarons are left out, and whether the crystal can be so doped or so heated isn't calculated.", "The remaining notes are on the crystal's structure and ground state.", "The gap in r²SCAN+rVV10 is typically 20 to 30% too narrow, by our tests."], "caution": "Some of these results are doubtful; see the notes after them.", "structure": {"cell": {"a": 6.871, "b": 6.976, "c": 7.408}, "sites": [["Rb", "4c", 0.0261, 0.25, 0.074], ["C", "4c", 0.1424, 0.25, 0.6275], ["N", "4c", 0.0198, 0.25, 0.48], ["N", "8d", 0.1969, 0.0765, 0.6861], ["H", "8d", 0.0476, 0.6262, 0.56], ["H", "8d", 0.2031, 0.593, 0.2866]], "relaxed_in": "r²SCAN+rVV10", "starting_structure": "a measured one from the Crystallography Open Database"}, "values": {"net_doping_per_cm3": [1e+18, 1e+19, 1e+20, 1e+21], "seebeck_coefficient_microvolt_per_K": {"300 K": [-674, -476, -278, -92], "600 K": [-735, -537, -338, -143], "900 K": [-766, -568, -369, -170]}, "seebeck_coefficient_with_scattering_by_density_of_states_microvolt_per_K": {"300 K": [-651, -453, -260, -86], "600 K": [-731, -533, -336, -150], "900 K": [-776, -577, -380, -187]}, "seebeck_coefficient_by_axis_microvolt_per_K": {"a": {"300 K": [-648, -450, -251, -57], "600 K": [-694, -496, -297, -94], "900 K": [-718, -520, -321, -117]}, "b": {"300 K": [-681, -482, -285, -98], "600 K": [-742, -544, -346, -149], "900 K": [-772, -574, -375, -176]}, "c": {"300 K": [-642, -443, -245, -48], "600 K": [-686, -487, -288, -83], "900 K": [-709, -510, -311, -106]}}, "conductivity_over_relaxation_time_1e18_per_ohm_m_s": {"300 K": [0.022, 0.22, 2.2, 20], "600 K": [0.02, 0.2, 2.0, 19], "900 K": [0.019, 0.19, 1.9, 18]}, "conductivity_over_relaxation_time_by_axis_1e18_per_ohm_m_s": {"a": {"300 K": [0.0057, 0.057, 0.55, 3.9], "600 K": [0.004, 0.04, 0.39, 3.0], "900 K": [0.0031, 0.031, 0.3, 2.4]}, "b": {"300 K": [0.053, 0.53, 5.3, 53], "600 K": [0.053, 0.53, 5.3, 52], "900 K": [0.051, 0.51, 5.1, 50]}, "c": {"300 K": [0.0067, 0.066, 0.64, 4.2], "600 K": [0.0045, 0.044, 0.43, 3.1], "900 K": [0.0033, 0.033, 0.32, 2.4]}}, "fermi_level_above_the_conduction_band_bottom_eV": {"300 K": [-0.14, -0.08, -0.02, 0.08], "600 K": [-0.33, -0.21, -0.09, 0.06], "900 K": [-0.54, -0.36, -0.17, 0.04]}, "conductivity_mass_in_electron_masses": {"300 K": [1.3, 1.3, 1.3, 1.4], "600 K": [1.4, 1.4, 1.4, 1.5], "900 K": [1.5, 1.5, 1.5, 1.5]}, "seebeck_mass_in_electron_masses": {"300 K": [4.0, 4.0, 4.0, 3.3], "600 K": [3.3, 3.2, 3.2, 2.8], "900 K": [2.8, 2.7, 2.7, 2.5]}, "highest_power_factor_over_relaxation_time_1e10_W_per_m_K2_s": {"300 K": 22, "600 K": 41, "900 K": 53}, "doping_at_that_power_factor_per_cm3": {"300 K": 4e+20, "600 K": 7e+20, "900 K": 9e+20}, "seebeck_coefficient_at_that_power_factor_microvolt_per_K": {"300 K": -169, "600 K": -175, "900 K": -180}, "gap_of_these_bands_eV": 5.41}, "ground_state": {"method": "r²SCAN+rVV10", "program": "dft", "energy_above_hull_meV_per_atom": 0, "magnetic_order": "none"}, "notes_on_the_results": {"notes": ["The bands are r²SCAN's, corrected by a fit to HSE06's own levels at 38 k-points. Near the edges the fit misses a point that is left out of it by about 2 meV, on average.", "The bands have a gap of 5.41 eV, against a gap of 4.63 eV in r²SCAN with spin–orbit coupling.", "Within 0.3 eV of their bottom, the conduction bands have minima at Γ (one valley) and at the zone-boundary point k = (0.5, 0, 0.5) (one valley, shared by 2 bands). Here k is in the reciprocal axes of the conventional cell. Valleys with a barrier of under 15 meV between them count as one.", "The values without an axis are for grains of all orientations side by side. It can conduct under 5% as well along a and along c as it does at best, so the coefficient there is of little use."]}, "run_times": {"this_property": ["r²SCAN single point (36 atoms, 36 k-points): 13 s on 4 vCPUs (AMD EPYC).", "r²SCAN single point (36 atoms, 120 k-points): 9 s on 16 vCPUs (AMD EPYC).", "r²SCAN single point with band energies, 3 runs (36 atoms, 36 k-points): from 6 s (bands at 10 k-points) to 12 s (bands at 67 k-points) on 16 vCPUs (AMD EPYC), summing to 26 s.", "r²SCAN+SOC single point with band energies, 4 runs (36 atoms, 36 k-points): from 19 s (bands at 8 k-points) to 46 s (bands at 60 k-points) on 16 vCPUs (AMD EPYC), summing to 2.2 min.", "Gaussian-process model of a hybrid's correction to the bands, 3 runs: 1 s each on 4 vCPUs (Intel Xeon), summing to 3 s.", "HSE06+SOC single point with band energies, 4 runs (36 atoms, 3×3×3 k-mesh, light settings): from 68 s to 76 s (both of those: bands at 9 k-points) on 32 vCPUs (AMD EPYC), summing to 4.7 min.", "BoltzTraP2, band interpolation and Boltzmann transport (36 atoms, 12 bands, 118 irreducible k-points): 3 s on 4 vCPUs (Intel Xeon).", "BoltzTraP2, band interpolation and search for valleys (36 atoms, 12 bands, 118 irreducible k-points): 2 s on 4 vCPUs (Intel Xeon).", "Together these used 3.3 vCPU-hours."]}}